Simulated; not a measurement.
{"material": "amorphous SiO₂/largely crystalline HfO₂ with an oxide layer of 75% Sn and 25% Y", "family": "dipole layers between amorphous silica and largely crystalline hafnia", "design": {"dopant": "Sn", "codopant": "Y", "share": 25}, "added_cations_1e14_per_cm2": {"Sn": 5.44, "Y": 1.81}, "method": "Learned potentials made this structure. NEP89 quenched the two films, and PET-MAD relaxed them, and then, with every mass set to 25 u, melted the middle of the stack at 5000 K, held it at 3200 K for 4.5 ps, cooled it to 1400 K in 9 ps and then to 100 K, and relaxed it. r²SCAN at 500 eV (PAW, Γ point, dipole correction) then relaxed it for up to 12 steps, towards 0.12 eV/Å. Atoms tagged 0 stayed where the potentials put them, and those tagged 2 moved as one body. The undoped stacks' and crystalline oxides' values were calculated beforehand in the DFT code, with the same PAW files. A threshold shift is the vacuum step of a blank, which is the same stack with a layer of HfO₂, less this stack's.", "check_against_measurements": "This method missed its check: for six elements, differences between mean shifts were 0.32 V off, where 0.25 was allowed and predicting no change gives 0.44. That supports a large change's direction, and not its size. The other quantities are unchecked. No measured shift was compared for Sn. Measured with Y alone, in other stacks: −0.14 V for 0.1 nm of its oxide, and −0.22 V for 0.7 nm (Zheng et al., IEEE Transactions on Electron Devices, 2022).", "limits": "There is no silicon channel, gate metal or fixed charge, and the layer was put at the interface by hand. The potentials have no explicit long-range electrostatics. PET-MAD's energies favour large dipoles more than r²SCAN's do, so it probably exaggerates differences between layers. The slab's free faces can set its gap. The melt's height is fixed by an assumed volume for each oxide, which the added thickness mostly repeats.", "note": "This is one small glass. Its step scatters from glass to glass by 0.6 to 1.2 V, depending on the layer, so only the mean of many is a prediction. A state's shares are as the DFT code divides it among the atoms, and another division would give other shares.", "zero_of_the_shifts": "The blank only adds HfO₂ to HfO₂, which should shift nothing, yet its vacuum step lies 0.26 ± 0.05 V from that of the stack with no layer, for an unknown cause. So the zero of these shifts is unsure by about that much, and those from the blank were mostly more negative than the measured ones. This layer's mean shift is negative from the blank and positive from the stack with no layer, so the calculation doesn't show which way it moves a threshold.", "threshold_shift_of_all_cells_V": {"mean": -0.056, "standard_error": 0.067, "cells": 123, "mean_from_the_stack_with_no_layer": 0.187}, "r2SCAN": {"vacuum_step_hafnia_less_silica_eV": -1.859, "slab_gap_eV": 2.918, "highest_filled_state_shares": {"O": 0.96, "Si": 0.04, "Hf": 0.0, "Sn": 0.0, "Y": 0.0}, "lowest_empty_state_shares": {"O": 0.6, "Si": 0.02, "Hf": 0.04, "Sn": 0.33, "Y": 0.01}, "threshold_shift_V": 0.891, "largest_force_left_eV_per_angstrom": 0.103, "dopants": {"Sn": {"effective_coordination_number": 4.67, "oxygen_bond_angstrom": 2.012, "share_of_its_oxygens_on_Si": 0.38, "share_of_its_oxygens_on_Hf": 0.43}, "Y": {"effective_coordination_number": 7.05, "oxygen_bond_angstrom": 2.368, "share_of_its_oxygens_on_Si": 0.31, "share_of_its_oxygens_on_Hf": 0.62}}, "Si_O_Si_bridges": 42, "oxygens_on_one_Si": 12, "O_O_bonds": 0}, "structure_from_the_learned_potentials": {"cell_angstrom": [10.5, 10.5, 30.0], "elements": "O O O Si O O Si O O Si Si Si O O Si Si O Si O Si O Si Si Si O O Si O Si O O O Si Si O O Si O O Si O O Si O O O O O O O O O O Si O Si Si O O Si O O O O O O O O Si O O O O Hf Hf O O O O O O O O Hf Hf O O Hf O O O Hf O O O O Hf Hf O O O O Hf O Hf O O O Hf O Hf Hf O O O O O Hf Hf Hf O O O Hf Hf O O Hf O Hf O O O Hf O Hf O O O O Hf O Hf O O O O O O O Sn O O O Sn O O O O O Sn Y Sn Y O Sn Sn", "tags": "01101111001111000100001000001101110101111011110100001100111001111000101021211221222121121211111111222211122221221211122112212211122222112112221111111111111111111111111", "positions_angstrom": [[9.99, 1.163, 5.689], [6.347, 3.601, 12.885], [3.002, 5.973, 14.255], [6.334, 0.602, 7.479], [10.206, 8.635, 9.59], [7.448, 3.728, 15.189], [7.209, 2.218, 12.554], [3.386, 9.96, 10.217], [8.33, 4.993, 8.181], [7.31, 4.896, 9.445], [1.079, 2.822, 9.183], [4.62, 8.85, 10.238], [8.59, 10.175, 10.98], [2.581, 8.349, 13.286], [10.016, 8.405, 8.069], [2.273, 7.023, 7.299], [2.165, 5.665, 6.401], [9.291, 6.434, 11.001], [5.89, 4.426, 8.765], [10.462, 2.546, 6.478], [2.137, 4.033, 8.47], [7.879, 7.685, 6.255], [9.983, 7.208, 16.499], [8.198, 4.75, 6.564], [9.816, 9.944, 7.569], [5.176, 10.099, 6.927], [4.969, 8.501, 7.149], [7.59, 0.715, 6.46], [6.228, 4.411, 14.301], [7.787, 6.257, 10.288], [8.616, 7.689, 7.693], [7.01, 1.223, 13.827], [9.276, 3.656, 11.263], [9.951, 9.279, 11.019], [2.608, 6.528, 8.824], [7.933, 3.682, 10.323], [9.007, 10.452, 6.244], [2.487, 9.091, 16.783], [0.651, 7.382, 15.416], [7.09, 0.043, 10.48], [1.725, 1.912, 17.105], [3.49, 7.952, 6.704], [2.812, 7.427, 11.978], [9.511, 7.857, 11.791], [0.132, 3.332, 10.421], [2.821, 4.706, 16.559], [8.546, 9.016, 5.492], [8.813, 2.578, 12.39], [6.987, 0.029, 8.844], [0.841, 7.789, 7.348], [8.214, 6.169, 5.722], [1.482, 3.083, 6.117], [4.272, 7.68, 11.307], [3.174, 4.573, 14.974], [6.249, 7.796, 6.411], [5.566, 3.624, 7.366], [1.646, 6.499, 10.157], [0.712, 10.285, 11.314], [1.962, 1.605, 9.806], [2.477, 4.132, 6.885], [10.492, 2.224, 8.061], [4.788, 4.042, 15.058], [5.963, 9.475, 10.893], [2.86, 1.007, 12.271], [1.733, 7.985, 10.855], [5.664, 2.043, 7.679], [4.088, 3.887, 6.738], [4.992, 8.235, 8.738], [2.206, 0.397, 10.903], [6.736, 4.058, 6.318], [0.067, 6.134, 9.948], [9.41, 3.754, 6.134], [3.686, 0.248, 22.494], [9.158, 0.234, 20.332], [2.273, 5.504, 22.979], [5.079, 5.496, 20.688], [4.991, 0.192, 18.516], [8.894, 2.006, 24.459], [8.896, 9.002, 24.46], [2.581, 5.418, 20.777], [1.158, 0.255, 22.694], [6.409, 3.756, 22.694], [0.836, 9.006, 24.506], [6.46, 5.577, 19.222], [10.19, 0.254, 24.086], [2.74, 3.486, 18.866], [9.302, 2.561, 16.402], [2.274, 9.004, 22.98], [5.308, 3.778, 18.773], [8.895, 5.506, 24.461], [0.067, 3.535, 18.798], [9.283, 3.768, 20.363], [7.813, 2.118, 20.756], [2.472, 0.201, 19.006], [5.237, 7.196, 18.812], [6.326, 2.006, 17.012], [3.808, 7.193, 20.36], [6.543, 1.997, 19.087], [8.937, 7.249, 22.502], [3.644, 9.002, 24.452], [8.938, 0.25, 22.503], [0.836, 2.006, 24.507], [1.364, 8.992, 18.922], [7.814, 9.041, 20.862], [6.568, 7.221, 15.941], [6.41, 0.257, 22.694], [3.684, 3.752, 22.496], [1.156, 3.754, 22.691], [4.937, 7.254, 24.081], [10.342, 8.981, 20.347], [7.526, 9.006, 22.987], [2.272, 2.006, 22.979], [7.764, 7.293, 18.982], [6.084, 2.005, 24.507], [7.805, 5.454, 20.833], [8.894, 0.02, 15.983], [7.646, 0.249, 18.971], [4.937, 0.254, 24.08], [10.19, 3.754, 24.085], [1.309, 1.959, 19.204], [2.565, 1.993, 20.891], [1.159, 7.254, 22.693], [6.411, 7.256, 22.696], [3.954, 3.761, 20.449], [4.937, 3.754, 24.08], [6.084, 5.504, 24.508], [2.417, 7.258, 18.871], [6.511, 8.96, 19.137], [5.063, 9.017, 20.553], [7.524, 2.006, 22.986], [3.642, 2.003, 24.45], [3.644, 5.506, 24.451], [0.837, 5.504, 24.506], [10.19, 7.254, 24.085], [8.512, 7.501, 15.898], [9.165, 7.28, 20.406], [3.686, 7.25, 22.495], [7.896, 3.804, 18.759], [10.316, 1.897, 20.658], [8.935, 3.753, 22.503], [7.525, 5.505, 22.988], [6.084, 9.007, 24.507], [3.883, 0.192, 20.411], [10.487, 0.345, 18.505], [4.034, 0.913, 15.555], [5.084, 1.899, 20.486], [10.0, 5.574, 16.928], [6.316, 9.022, 17.022], [0.93, 0.456, 14.72], [10.405, 7.894, 17.916], [0.103, 0.924, 16.466], [2.524, 8.946, 20.818], [2.404, 5.851, 11.493], [9.41, 5.124, 11.974], [7.671, 1.52, 15.637], [4.57, 8.073, 15.518], [6.694, 1.439, 11.227], [2.465, 3.253, 14.359], [10.28, 5.664, 20.148], [6.379, 6.009, 14.333], [2.566, 7.731, 15.152], [1.383, 5.29, 18.511], [8.466, 4.33, 16.859], [3.933, 2.818, 17.056], [6.834, 5.61, 17.096], [2.575, 1.297, 14.165], [4.417, 9.772, 16.716]]}, "structure_after_r2SCAN": {"cell_angstrom": [10.5, 10.5, 30.0], "elements": "O O O Si O O Si O O Si Si Si O O Si Si O Si O Si O Si Si Si O O Si O Si O O O Si Si O O Si O O Si O O Si O O O O O O O O O O Si O Si Si O O Si O O O O O O O O Si O O O O Hf Hf O O O O O O O O Hf Hf O O Hf O O O Hf O O O O Hf Hf O O O O Hf O Hf O O O Hf O Hf Hf O O O O O Hf Hf Hf O O O Hf Hf O O Hf O Hf O O O Hf O Hf O O O O Hf O Hf O O O O O O O Sn O O O Sn O O O O O Sn Y Sn Y O Sn Sn", "tags": "01101111001111000100001000001101110101111011110100001100111001111000101021211221222121121211111111222211122221221211122112212211122222112112221111111111111111111111111", "positions_angstrom": [[9.99, 1.163, 5.689], [6.392, 3.164, 12.93], [3.103, 5.229, 14.221], [6.334, 0.602, 7.479], [10.279, 8.567, 9.588], [7.638, 3.062, 15.141], [7.363, 1.917, 12.508], [3.329, 9.838, 10.113], [8.33, 4.993, 8.181], [7.31, 4.896, 9.445], [1.096, 2.796, 9.179], [4.603, 8.793, 10.221], [8.585, 10.027, 10.944], [2.801, 7.848, 13.431], [10.016, 8.405, 8.069], [2.273, 7.023, 7.299], [2.165, 5.665, 6.401], [9.306, 6.354, 11.022], [5.89, 4.426, 8.765], [10.462, 2.546, 6.478], [2.137, 4.033, 8.47], [7.879, 7.685, 6.255], [10.195, 6.371, 16.502], [8.198, 4.75, 6.564], [9.816, 9.944, 7.569], [5.176, 10.099, 6.927], [4.969, 8.501, 7.149], [7.59, 0.715, 6.46], [6.397, 3.854, 14.383], [7.797, 6.233, 10.311], [8.616, 7.689, 7.693], [7.307, 0.731, 13.627], [9.286, 3.592, 11.235], [9.967, 9.18, 11.02], [2.608, 6.528, 8.824], [7.942, 3.665, 10.307], [9.007, 10.452, 6.244], [2.649, 8.346, 16.785], [0.836, 6.64, 15.418], [7.099, -0.072, 10.446], [1.887, 1.065, 17.027], [3.49, 7.952, 6.704], [2.906, 7.203, 11.963], [9.546, 7.773, 11.803], [0.157, 3.312, 10.408], [2.994, 4.08, 16.621], [8.546, 9.016, 5.492], [8.911, 2.435, 12.316], [6.987, 0.029, 8.844], [0.841, 7.789, 7.348], [8.214, 6.169, 5.722], [1.482, 3.083, 6.117], [4.31, 7.597, 11.269], [3.366, 3.913, 15.051], [6.249, 7.796, 6.411], [5.566, 3.624, 7.366], [1.654, 6.42, 10.158], [0.711, 10.207, 11.31], [1.963, 1.561, 9.822], [2.477, 4.132, 6.885], [10.492, 2.224, 8.061], [4.998, 3.48, 15.184], [5.928, 9.428, 10.894], [2.94, 0.724, 12.244], [1.745, 7.851, 10.989], [5.664, 2.043, 7.679], [4.088, 3.887, 6.738], [4.992, 8.235, 8.738], [2.199, 0.29, 10.85], [6.736, 4.058, 6.318], [0.078, 6.063, 9.964], [9.41, 3.754, 6.134], [3.939, -0.611, 22.409], [9.382, -0.603, 20.252], [2.527, 4.646, 22.894], [5.307, 4.662, 20.607], [5.171, -0.57, 18.456], [9.148, 1.147, 24.374], [9.15, 8.143, 24.375], [2.814, 4.567, 20.672], [1.412, -0.604, 22.609], [6.663, 2.897, 22.609], [1.09, 8.147, 24.421], [6.696, 4.721, 19.162], [10.443, -0.605, 24.001], [2.96, 2.615, 18.778], [9.487, 1.772, 16.289], [2.528, 8.146, 22.894], [5.527, 2.939, 18.702], [9.148, 4.647, 24.376], [0.285, 2.706, 18.727], [9.507, 2.92, 20.287], [8.04, 1.274, 20.663], [2.669, -0.628, 18.959], [5.488, 6.368, 18.706], [6.499, 1.186, 16.897], [4.062, 6.357, 20.272], [6.747, 1.159, 18.994], [9.191, 6.39, 22.416], [3.898, 8.143, 24.367], [9.191, -0.609, 22.418], [1.089, 1.147, 24.422], [1.611, 8.148, 18.866], [8.055, 8.193, 20.781], [6.783, 6.477, 16.056], [6.664, -0.602, 22.608], [3.938, 2.893, 22.411], [1.41, 2.896, 22.606], [5.191, 6.396, 23.996], [10.581, 8.159, 20.292], [7.779, 8.147, 22.902], [2.526, 1.147, 22.894], [7.993, 6.465, 18.907], [6.337, 1.146, 24.422], [8.04, 4.596, 20.747], [9.017, -0.745, 15.833], [7.858, -0.584, 18.9], [5.191, -0.605, 23.994], [10.443, 2.895, 24.0], [1.52, 1.122, 19.116], [2.8, 1.154, 20.808], [1.413, 6.395, 22.608], [6.664, 6.397, 22.611], [4.183, 2.912, 20.358], [5.191, 2.895, 23.995], [6.338, 4.645, 24.423], [2.686, 6.438, 18.791], [6.752, 8.129, 19.087], [5.295, 8.192, 20.467], [7.778, 1.147, 22.901], [3.896, 1.144, 24.364], [3.898, 4.647, 24.366], [1.091, 4.645, 24.42], [10.443, 6.395, 24.0], [8.725, 6.729, 15.966], [9.424, 6.452, 20.308], [3.94, 6.391, 22.409], [8.123, 2.951, 18.675], [10.55, 1.042, 20.581], [9.188, 2.894, 22.418], [7.778, 4.646, 22.903], [6.338, 8.148, 24.422], [4.103, -0.622, 20.338], [10.669, -0.503, 18.406], [4.216, 0.091, 15.479], [5.33, 1.066, 20.43], [10.234, 4.731, 16.848], [6.525, 8.318, 16.99], [1.057, -0.295, 14.627], [10.634, 6.962, 17.964], [0.238, 0.103, 16.395], [2.767, 8.097, 20.738], [2.494, 5.679, 11.395], [9.414, 5.04, 11.988], [7.838, 0.787, 15.493], [4.733, 7.266, 15.606], [6.763, 1.343, 11.137], [2.792, 2.45, 14.643], [10.507, 4.811, 20.116], [6.571, 5.44, 14.386], [2.751, 6.96, 15.181], [1.619, 4.476, 18.486], [8.693, 3.525, 16.799], [4.086, 2.034, 16.936], [7.071, 4.779, 17.076], [2.723, 0.534, 14.153], [4.596, 9.0, 16.695]]}, "run_times": ["melt and quench of 2 cells with the learned potential PET-MAD, 64 runs (167 atoms): 2,192 to 5,399 s each on 4 vCPUs (AMD EPYC, Intel Xeon).", "r²SCAN relaxation, 127 runs (167 atoms): 117 to 1,279 s each on 16 vCPUs (AMD EPYC, Intel Xeon).", "HSE06 single point, 4 runs (167 atoms): 496 to 995 s each on 16 vCPUs (AMD EPYC, Intel Xeon)."]}